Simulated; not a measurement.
{"formula": "Gd(SO4)F", "space_group": "Pnma", "property": "magnetic ordering temperature, exchange couplings and magnons", "method": {"name": "r²SCAN fit to collinear orders' energies, with a classical Monte Carlo", "program": "The DFT code and UppASD 6.0.2", "known_error": "Our tests had too few crystals with such spins to give its error."}, "notes": ["These values belong to the calculated collinear order, which may well not be the real one, and another order would have others.", "The couplings are from the energies of collinear orders, with the relaxed crystal held. 15 runs were made, in cells of up to 56 atoms. The k-meshes have 16 to 36 points.", "The magnons are from linear spin-wave theory without anisotropy.", "The Curie–Weiss temperature is much rougher than an ordering temperature, and can have the wrong sign where couplings compete.", "A coupling's neighbours are the number of such pairs that an atom of its first site has, on average.", "With the same couplings, quantum spins S would have mean-field and Curie–Weiss temperatures (S + 1)/S times as large as these classical ones.", "The model leaves out the spins' dipolar energy, which matters where they order at a few kelvin.", "The remaining notes are on the crystal's structure and ground state.", "The gap in r²SCAN is typically 20 to 30% too narrow, by our tests.", "r²SCAN can choose the wrong magnetic order, or give one to a crystal that really has none."], "caution": "The crystal's structure or ground state is in some doubt; see the notes after the results.", "values": {"neel_temperature_K": 0.57, "mean_field_temperature_K": 1.5, "curie_weiss_temperature_K": -1.5, "model_keeps_the_order": true, "magnon_bandwidth_meV": 0.11, "fastest_magnon_speed_km_per_s": 0.066, "slowest_magnon_speed_km_per_s": 0.02, "mean_spins_with_what_they_induce_μB": {"Gd": 7.0}, "chief_couplings": [{"pair": "Gd–Gd", "distance_Å": 4.11, "neighbours": 2, "spins": "opposed", "J_meV": -0.01}, {"pair": "Gd–Gd", "distance_Å": 4.42, "neighbours": 2, "spins": "opposed", "J_meV": -0.17}, {"pair": "Gd–Gd", "distance_Å": 5.79, "neighbours": 2, "spins": "opposed", "J_meV": -0.01}]}, "structure": {"cell": {"a": 8.449, "b": 7.039, "c": 6.443}, "sites": [["Gd", "4c", 0.0532, 0.25, 0.1496], ["S", "4c", 0.4076, 0.25, 0.8127], ["O", "4c", 0.0177, 0.25, 0.5133], ["O", "4c", 0.243, 0.25, 0.8786], ["O", "8d", 0.0606, 0.5835, 0.1739], ["F", "4c", 0.2927, 0.25, 0.2986]], "relaxed_in": "r²SCAN", "starting_structure": "a calculated one from the Materials Project"}, "ground_state": {"method": "r²SCAN", "program": "dft", "energy_above_hull_meV_per_atom": 0, "magnetic_order": "antiferromagnetic", "kind_of_order_is_decided_in_this_method": false}, "notes_on_the_results": {"notes": ["They are fitted to E = −Σ J e·e over pairs of unit vectors, so a positive J favours parallel spins. There are 7 couplings, out to 7.0 Å, which take in those of longer bonds. Of the couplings, 4 are too small to tell from none, and taken as none. The fit misses the energies by 0.01 meV per spin, where those energies span 0.39 meV per spin.", "All of one atom's couplings add up to: Gd +0.38 meV. In such a sum each counts as positive where it favours this order. In the model, parallel spins lie 0.38 meV per spin above this order, with the structure held.", "In the model this order is stable against every small turn, so no spiral, canting or other order lies lower.", "The remaining notes are on the crystal's structure and ground state.", "The magnetic order is undecided, since the lowest states are too close to rank with confidence.", "The gap depends on the order: in r²SCAN and on the same k-points, another state, with a net moment of 3.5 μB per formula unit, has a gap that is 0.07 eV narrower."]}, "run_times": {"this_property": ["r²SCAN single point, 3 runs (28 atoms, 36 k-points, spin-polarised): 28 to 53 s each on 4 vCPUs (AMD EPYC), summing to 2.1 min.", "r²SCAN single point, 12 runs (spin-polarised): from 13 s (28 atoms, 36 k-points) to 29 s (56 atoms, 18 k-points) on 16 vCPUs (AMD EPYC), summing to 4.5 min.", "UppASD, classical Heisenberg Monte Carlo temperature scan with the model's ground state and spin waves (4 spins and 12 couplings per cell, supercells of some thousands of spins): 16 s on 16 vCPUs (AMD EPYC).", "Together these used 84 vCPU-minutes."]}}